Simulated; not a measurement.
{"formula": "Ag3NiSb3S8", "space_group": "R-3m", "property": "altermagnetism and spin splitting", "method": {"name": "r²SCAN", "program": "dft", "known_error": "Its classing of a given order agreed with a second analysis for all 137 antiferromagnets in our tests, so it is as sure as the calculated order and structure."}, "notes": ["The values leave out spin–orbit coupling.", "The remaining notes are on the crystal's structure and ground state.", "Without a U, r²SCAN can turn an insulating sulfide or selenide with moments into a metal, as r²SCAN did GaV₄S₈ in our tests, though most such metals had no gap in HSE06 either.", "r²SCAN can give a metal moments that are too large, or that the real one lacks, and can choose the wrong order."], "values": {"is_altermagnet": false, "largest_spin_moment_within_a_sphere_μB": 1.45}, "structure": {"cell": {"a": 7.536, "c": 18.949}, "sites": [["Ag", "9d", 0.5, 0, 0.5], ["Ni", "3a", 0, 0, 0], ["Sb", "9e", 0.5, 0, 0], ["S", "6c", 0, 0, 0.2492], ["S", "18h", 0.1544, 0.8456, 0.0767]], "relaxed_in": "r²SCAN", "starting_structure": "a calculated one from the Alexandria database"}, "ground_state": {"method": "r²SCAN", "program": "dft", "energy_above_hull_meV_per_atom": 80, "magnetic_order": "antiferromagnetic"}, "notes_on_the_results": {"notes": ["In the calculated order, spins are opposed in 2/3 of the Ni–Ni pairs at 7.54 Å and in 2/3 at 7.67 Å. The real crystal's pattern can be another.", "It isn't an altermagnet, since a translation takes one spin's atoms to the other's, which makes the two spins' bands the same at every k-point. None of the orders that were searched is one."]}}